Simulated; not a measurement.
{"formula": "ZrNi4Sn", "space_group": "F-43m", "property": "plasma frequency and Fermi velocity", "method": {"name": "r²SCAN", "program": "The DFT code and BoltzTraP2 26.3.1", "known_error": "In our tests on 28 metals, its plasma frequencies missed the measured ones by 13% in the median and were mostly too high, most of all in the magnets Fe and FeSn, at 1.7 and 2.6 times the measured."}, "notes": ["BoltzTraP2 interpolated the bands from 220 irreducible k-points. The sums over the Fermi surface are at 300 K, without spin–orbit coupling. The plasma frequency is Drude's, unscreened. All electrons are taken to have one mean free path λ, which isn't calculated. Correlations that make electrons heavier are left out.", "These are the figures of the magnetic order that is given, and can change much with that order."], "caution": "The crystal's structure or ground state is in some doubt; see the notes after the results.", "values": {"plasma_frequency_eV": 2.77, "rms_fermi_velocity_1e5_m_per_s": 2.15, "resistivity_times_mean_free_path_1e-16_ohm_m2": 15.4, "spin_polarisation_of_current_percent": -7}, "structure": {"cell": {"a": 6.87}, "sites": [["Zr", "4a", 0, 0, 0], ["Ni", "16e", 0.6252, 0.6252, 0.6252], ["Sn", "4c", 0.25, 0.25, 0.25]], "relaxed_in": "r²SCAN", "starting_structure": "a calculated one from the Materials Project"}, "ground_state": {"method": "r²SCAN", "program": "dft", "energy_above_hull_meV_per_atom": 29, "magnetic_order": "ferromagnetic"}, "notes_on_the_results": {"notes": ["The mean plasma frequency is 1.89 eV for the majority spin and 2.02 eV for the minority spin, which add in squares. In these sums the two spins have 0.53 and 0.33 states per eV and atom, with root-mean-square velocities of 1.87 and 2.54 × 10⁵ m/s. With one relaxation time, the current's spin polarisation is 7%, in favour of the minority spin.", "The remaining notes are on the crystal's structure and ground state.", "DFT often gives a metal weak moments that the real one lacks, so this one's may not be real."]}, "run_times": {"this_property": ["r²SCAN single point with band energies, 2 runs (6 atoms, 10×10×10 k-mesh, spin-polarised): 31 s (bands at 45 k-points) and 34 s (bands at 104 k-points) on 4 vCPUs (AMD EPYC).", "r²SCAN single point with band energies, 3 runs (6 atoms, 10×10×10 k-mesh, spin-polarised): from 18 s (bands at 320 k-points) to 19 s (bands at 220 k-points) on 16 vCPUs (AMD EPYC), summing to 56 s.", "BoltzTraP2, band interpolation and Boltzmann transport, 3 runs (6 atoms, 12 bands): from 5 s (45 irreducible k-points) to 10 s (220 irreducible k-points) on 4 vCPUs (AMD EPYC), summing to 23 s.", "Together these used 21 vCPU-minutes."]}}